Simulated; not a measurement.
{"formula": "CsAgHfTe3", "space_group": "P2_1/m", "property": "point defect", "of": {"defect": "Nb on Hf's site"}, "method": {"name": "r²SCAN+rVV10 supercell at one k-point, searched from several starting structures in PBEsol, corrected for its size, and set against HSE06's band edges", "program": "VASP 6.6.1, with our DFT code for the band edges and the permittivity, and pydefect 0.10.1 for the correction"}, "notes": ["Where Nb has a partly filled d or f shell, its levels are less sure, since r²SCAN misplaces such a shell.", "The remaining notes are on the crystal's structure and ground state.", "r²SCAN+rVV10 puts Cu's and Ag's filled d levels too high, so such a compound's gap is typically 0.6 to 1.1 eV too narrow, and can close.", "With spin–orbit coupling a gap in r²SCAN+rVV10 is usually too narrow, so it needn't be nearer the real one than the gap without."], "caution": "Some of these results are doubtful; see the notes after them.", "structure": {"cell": {"a": 9.495, "b": 4.231, "c": 10.968, "beta": 113.51}, "sites": [["Cs", "2e", 0.2496, 0.25, 0.2774], ["Ag", "2e", 0.0723, 0.25, 0.6004], ["Hf", "2e", 0.6935, 0.25, 0.1632], ["Te", "2e", 0.1119, 0.25, 0.8663], ["Te", "2e", 0.5338, 0.25, 0.8705], ["Te", "2e", 0.7472, 0.25, 0.4348]], "relaxed_in": "r²SCAN+rVV10", "starting_structure": "a calculated one, made by putting other elements into a structure from the Materials Project or the Crystallography Open Database and relaxing it with the learned potential PET-OMat"}, "values": {"host_band_gap_eV": 0.77, "stable_charges": [0, -1], "transition_levels": [{"charges": "0/-1", "above_valence_band_eV": 0.67, "below_conduction_band_eV": 0.1}], "formation_energy_with_fermi_level_at_valence_band_top_eV": {"+1": 0.56, "0": 0.55, "-1": 1.22, "-2": 2.4}, "formation_energy_with_fermi_level_in_mid_gap_eV": 0.55, "growth_for_these_energies": {"favours_the_defect": "most", "chemical_potentials_from_elements_at_0_K_eV": {"Nb": -0.62, "Hf": -1.98}, "in_equilibrium_with": ["solid Cs₂Ag₂HfTe₄ (structure by analogy)", "solid NbTe₂ from the Materials Project"]}, "unpaired_electrons": {"0": 1, "-1": 2}}, "ground_state": {"method": "r²SCAN+rVV10", "program": "our DFT code", "energy_above_hull_meV_per_atom": 0, "magnetic_order": "none"}, "notes_on_the_results": {"notes": ["Charges from +1 to −3 were calculated, in a supercell of 48 atoms whose images lie 11.3 Å apart. There, at one mean-value k-point, away from Γ, VASP relaxed 21 defect structures with PBEsol, and then, with r²SCAN+rVV10, the best at each charge that the defect held. A relaxation stops, often at its first step in the second functional, once it is predicted to gain under 4 meV more in the first or 8 meV in the second, and that gain is counted. One that runs out of steps may have up to 50 meV left. The size correction (after Kumagai and Oba) uses a static permittivity of 8 to 24 by axis, from our DFT code's perturbation theory with r²SCAN. That functional gives this crystal a direct gap of only 0.49 eV, so the permittivity is a rough one, from a coarse k-mesh that avoids the points of high symmetry.", "Aligned by the mean electrostatic potential, HSE06's valence-band top lies 0.19 eV below r²SCAN+rVV10's, and its conduction-band bottom 0.15 eV above r²SCAN+rVV10's, whose gap is 0.43 eV with the supercell's settings. These values leave out spin–orbit coupling, which narrows the ground state's gap by 0.13 eV. Unless it is said below, a deep level stays put while those edges move, so its depth changes by that edge's shift.", "No positive state was found to be stable in the gap (though the crossing (+1/0) lies only 0.01 eV inside the valence band).", "At a charge of 0, with one unpaired electron and 81% of the atoms' spin on one Nb, it has 6 Te at 2.73 to 2.96 Å and 2 Ag at 3.28 to 3.31 Å, where Hf had 6 Te at 2.81 to 2.95 Å and 2 Ag at 3.40 Å. At a charge of −1, with two unpaired electrons and 85% of the atoms' spin on one Nb, it has 6 Te at 2.84 to 3.01 Å and 2 Ag at 3.29 to 3.52 Å, where Hf had 6 Te at 2.81 to 2.95 Å and 2 Ag at 3.40 Å.", "With the Fermi level at the valence-band top, the formation energy is 4.21 eV at a charge of −3. By these runs that charge is never stable, and in a larger cell the defect may not keep it.", "At a charge of −2, where it isn't stable, the last carriers may be the band's own, which only so small a cell holds near the defect. The level (0/−1) lies inside r²SCAN's own conduction band, and would leave the gap if it moved with that edge to HSE06's. The level (0/−1) lies so near the conduction-band bottom that the charge −1 may not be stable. Each charge's spin was chosen at a k-point that splits degenerate levels, and in PBEsol unless another came close there, so a higher one may be the true one. Only the nearest neighbours are listed, so longer bonds may be left out."], "on_the_method": {"known_error": "Twenty donors' levels were 0.15 eV from measured ones on average, but the seven deeper than 0.1 eV were 0.4 off and the worst 1.4; formation energies were 0.5 eV off for Schottky and Frenkel pairs, nearly all in halides, and a like calculation of neutral oxygen vacancies was 0.8 eV off."}}, "run_times": {"this_property": ["Our DFT code, r²SCAN single point (12 atoms, 24 k-points): 13 s on 4 vCPUs (Intel Xeon).", "Our DFT code, r²SCAN single point (12 atoms, 120 k-points): 12 s on 16 vCPUs (Intel Xeon).", "Our DFT code, r²SCAN single point with band energies (12 atoms, 60 k-points, bands at 118 k-points): 37 s on 16 vCPUs (Intel Xeon).", "Our DFT code, r²SCAN single point with band energies, 2 runs (12 atoms): 26 s (48 k-points, bands at 4 k-points) and 41 s (60 k-points, bands at 21 k-points) on 4 vCPUs (Intel Xeon).", "Our DFT code, HSE06 single point, 2 runs (12 atoms, 48 k-points): 2.1 to 2.3 min each on 32 vCPUs (Intel Xeon).", "Our DFT code, r²SCAN DFPT permittivity and Born charges with their ground state (12 atoms, 30 k-points): 3.0 min on 16 vCPUs (AMD EPYC).", "Our DFT code, r²SCAN DFPT Γ-point phonons with their ground state (12 atoms, 30 k-points): 29 min on 16 vCPUs (Intel Xeon).", "pydefect, finite-size charge corrections, 29 runs: 2 to 6 s each on 4 vCPUs, summing to 77 s.", "Its runs, timed or not, include those on the perfect crystal, and any on an element, but not those behind its hull of competing phases."]}}